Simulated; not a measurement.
{"formula": "Ba2CuIO6", "space_group": "I4/mmm", "property": "optical response and colour of a metal", "method": {"name": "r²SCAN", "program": "dft", "known_error": "In our tests on 21 metals, its reflectance near 633 nm missed the measured one by 4 percentage points in the median, but by 19 to 28 in copper, TiN and AuAl₂, and in an earlier test by 38 in VN."}, "notes": ["The spectrum is that of independent particles, without local fields or spin–orbit coupling. The free electrons' damping isn't calculated, but taken as 0.1 eV. The transitions between bands are smeared by 0.1 eV, and their lifetimes, which would smooth peaks and dips, are left out.", "A reflectance is a flat surface's at normal incidence, and the colour is that of its mirror reflection in daylight. They and ε are means over polarisations. The film is free-standing and has that mean ε, and the sunlight is AM1.5G. The sphere is far smaller than the wavelength, and a value for a range is a mean over photon energy. The dip is the lowest clear local minimum from 390 to 750 nm, and its place is only rough.", "These are the figures of the magnetic order that is given, and can change much with that order. The plasma energy and colour can be far off if the moments are false.", "The remaining notes are on the crystal's structure and ground state.", "Without a U, r²SCAN can turn an insulating oxide or halide with moments into a metal.", "r²SCAN can give a metal moments that are too large, or that the real one lacks, and can choose the wrong order."], "caution": "Some of these results are doubtful; see the notes after them.", "structure": {"cell": {"a": 5.833, "c": 8.157}, "sites": [["Ba", "4d", 0, 0.5, 0.25], ["Cu", "2a", 0, 0, 0], ["I", "2b", 0, 0, 0.5], ["O", "4e", 0, 0, 0.2617], ["O", "8h", 0.2649, 0.2649, 0]], "relaxed_in": "r²SCAN", "starting_structure": "a calculated one from the Open Quantum Materials Database"}, "values": {"unscreened_plasma_energy_of_free_electrons_eV": null, "polarisation_of_plasmon_and_onset": "none, as they are those of the mean ε", "lowest_plasmon_eV": null, "interband_onset_eV": null, "reflectance_percent": {"450 nm": 8, "550 nm": 20, "633 nm": 22, "650 nm": 23}, "permittivity_at_633_nm": {"ε1": 2.9, "ε2": 4.6}, "dip_in_reflectance": {"wavelength_nm": 430, "reflectance_percent": 5}, "interband_ε2": {"0.5 eV": 7.1, "0.75 eV": 4.5, "1 eV": 3.6, "1.25 eV": 3.6, "1.5 eV": 4.4, "2 eV": 4.5, "3 eV": 0.81, "5 eV": 1.8}, "colour_CIELAB": {"L*": 51, "a*": -4, "b*": 25, "C*": 25}, "sunlight_absorbed_by_an_opaque_piece_percent": 80, "daylight_through_a_10_nm_film_percent": 68, "width_of_hyperbolic_range_eV": 0.0, "absorption_of_a_small_sphere_in_water_um2_per_um3": {"400 to 700 nm": 16, "700 to 1350 nm": 7.6}, "mean_interband_ε2_from_800_to_2500_nm": 4.3}, "ground_state": {"method": "r²SCAN", "program": "dft", "energy_above_hull_meV_per_atom": 62, "magnetic_order": "ferromagnetic", "kind_of_order_is_decided_in_this_method": false}, "notes_on_the_results": {"notes": ["In this method it is a semimetal, whose few free carriers depend on how the Fermi level is smeared. Their plasma energy comes out about 1.5 eV (1.5 across c and 1.6 along c), which is too rough to count as a value, and the plasmon gets none either.", "Up to 8 eV, the mean ε₂ of the transitions between bands has local peaks of 4.9 at 1.8 eV, 1.9 at 4.4 eV and 2.8 at 6.0 eV. It is already over 1 at 0.3 eV, the lowest energy that is looked at, so no onset is given. But it falls under 1 higher up. Counting only energies below 5 eV, it stays there longest from 2.89 eV, and that stretch ends at 3.93 eV.", "Between 0.5 and 5 eV, a small sphere of it in water absorbs with its most prominent peak at 2.48 eV, where its cross-section for each volume is 23 μm² per μm³ and ε is 1.3 + 2.9i for the polarisation that absorbs most. The sphere's plasmon needs ε₁ near −3.5 and a small ε₂.", "From 0.62 eV to 0.71 eV, ε₁ is negative for one polarisation and positive for another. But to count as hyperbolic it has to be larger in size than ε₂ in both, and no such range is 0.05 eV wide. Within that stretch it comes nearest at 0.66 eV, where ε is 0.69 + 5.7i across c and −0.71 + 7.0i along c.", "The remaining notes are on the crystal's structure and ground state.", "The magnetic order is undecided, since no order with opposed spins was tried."]}, "run_times": {"this_property": ["r²SCAN single point with independent-particle optics (10 atoms, 9×9×9 k-mesh, 101 bands, k·p interpolation between the k-points, spin-polarised): 59 s on 16 vCPUs (Intel Xeon)."]}}